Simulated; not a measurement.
{"formula": "CsRbTlBi", "space_group": "Imm2", "property": "orbital make-up of the electronic states", "method": {"name": "r²SCAN+rVV10, with Löwdin's projections of the states", "program": "our DFT code", "known_error": "In our tests on 61 crystals, our DFT code and VASP agreed within 0.05 eV on a centre and 1 point on a share nine times in ten, but another choice of orbitals often changes a share by 10 to 60% of itself, and typically moves a centre by 0.1 eV, or by 0.3 for an early metal's d and 0.7 for a metal's p."}, "notes": ["Our DFT code projects the states on free atoms' orbitals, made orthogonal by Löwdin's method, and our own script averages over energy, so counts and shares are approximate.", "A shell's centre is the mean energy of the middle 80% of its filled states, over all its element's atoms, and its marks are the means around their 10% and 90% points. Its count includes its share of the bonds, so a formally empty shell has one too.", "Energies are from the Fermi level, and states are counted down to −17 eV. A shell may have gaps between its marks, so its centre is a mean and needn't be a level. Weight in a distant band can pull a mark far out, and the centre too.", "Densities of states are of both spins, and are converged to about 5%, except beside narrow peaks and in dips. Those at the Fermi level are averaged over about 0.1 eV, so beside a steep edge they take in its tail.", "The empty d shells of Cs and Rb aren't projected on, though those of Ca, Sr and Ba are. So the other atoms' figures take in part of that weight, and can read up to about a fifth higher than they would beside one of those three.", "The rest of the states lies in shells that aren't named, such as most elements' outer s, or in no orbital, as between the atoms. Most metals' empty p shells aren't projected on, so their neighbours' counts and shares take in part of that weight.", "These states are calculated without spin–orbit coupling, which would split Bi 6p, Cs 5p, Rb 4p and Tl 6p."], "caution": "The crystal's structure or ground state is in some doubt; see the notes after the results.", "structure": {"cell": {"a": 4.789, "b": 6.261, "c": 11.559}, "sites": [["Cs", "2a", 0, 0, 0], ["Rb", "2b", 0, 0.5, 0.1908], ["Tl", "2b", 0, 0.5, 0.762], ["Bi", "2a", 0, 0, 0.4283]], "relaxed_in": "r²SCAN+rVV10", "starting_structure": "a calculated one from the Alexandria database"}, "values": {"filled_shells": {"Cs 5p": {"electrons_per_atom": 5.9, "centre_eV": -10.16, "lower_mark_eV": -10.5, "upper_mark_eV": -9.8}, "Rb 4p": {"electrons_per_atom": 6.0, "centre_eV": -13.1, "lower_mark_eV": -13.2, "upper_mark_eV": -13.0}, "Tl 6s": {"electrons_per_atom": 1.7, "centre_eV": -6.26, "lower_mark_eV": -7.9, "upper_mark_eV": -3.6}, "Tl 6p": {"electrons_per_atom": 1.8, "centre_eV": null, "lower_mark_eV": null, "upper_mark_eV": -0.7}, "Bi 6s": {"electrons_per_atom": 1.7, "centre_eV": -10.27, "lower_mark_eV": -11.4, "upper_mark_eV": -8.1}, "Bi 6p": {"electrons_per_atom": 4.0, "centre_eV": -1.43, "lower_mark_eV": -4.0, "upper_mark_eV": -0.7}}, "states_at_the_fermi_level_per_eV_per_atom": 0.14, "mean_states_per_eV_per_atom_in_ranges_from_the_fermi_level": {"−1.5 to 0 eV": 0.64, "−0.3 to 0 eV": 0.14, "0 to 0.3 eV": 0.37, "0 to 1.5 eV": 0.37}, "shares_at_the_fermi_level_percent": {"Tl 6p": 56, "Bi 6p": 25, "Tl 6s": 4, "Bi 6s": 1, "the rest": 14}, "states_at_the_fermi_level_per_eV_per_atom_of_its_element": {"Tl 6s": 0.025, "Tl 6p": 0.31, "Bi 6s": 0.006, "Bi 6p": 0.14}}, "ground_state": {"method": "r²SCAN+rVV10", "program": "our DFT code", "energy_above_hull_meV_per_atom": 12, "magnetic_order": "none"}, "notes_on_the_results": {"notes": ["Part of Tl 6p lies far down, among the s bands, which pull its lower mark down to −9.0 eV, and can pull its centre too, which comes out at −2.06 eV, so neither is given as a value.", "Within 1.5 eV of the Fermi level the density of states, per eV and atom and averaged over about 0.1 eV, is highest (1.46) at −1.40 eV. It stays above half of that from −1.58 to −0.88 eV, which reaches beyond those 1.5 eV. Within 1.5 eV of the Fermi level it is lowest (0.11) at −0.05 eV.", "The remaining notes are on the crystal's structure and ground state.", "The ground state's bands, in r²SCAN+rVV10, touch or overlap only slightly, and that functional can close a real gap.", "Spin–orbit coupling takes the ground state's density of states at the Fermi level from 0.14 to 0.34 per eV per atom."]}, "run_times": {"this_property": ["Our DFT code, r²SCAN+rVV10 single point with density of states (4 atoms, 8×8×8 k-mesh, 15×15×15 k-mesh for the density of states): 47 s on 16 vCPUs (Intel Xeon)."]}}